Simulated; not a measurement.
{"formula": "Sr2Ir4GeSb3", "space_group": "P-4m2", "property": "Bader charges", "method": {"name": "r²SCAN, with Bader's analysis of the density", "program": "our DFT code", "known_error": "In our tests on over 100 crystals, our DFT code's and VASP's mean charges of an element differed by 0.01 e in the median, and by about 0.3 e at most, in perchlorates, where our DFT code's match a calculation with all the electrons."}, "notes": ["Sites are numbered by element in the order of the structure's list, and are given only where an element's atoms differ by 0.05 e or more.", "A Bader charge is not an oxidation state: in a salt it's usually smaller, and in an alloy it also counts how the atoms share the space.", "Our own script averages the atoms' charges, and gives any maximum of the density on a bond between two like atoms of a non-metal or metalloid to those atoms.", "Electrons between the atoms, as in an electride, count as an atom's unless the density has a maximum there.", "The values leave out spin–orbit coupling."], "values": {"mean_charges_e": {"Sr": 1.41, "Ir": -1.06, "Ge": 0.28, "Sb": 0.37}, "charges_of_unlike_sites_e": {"Ir1": -0.82, "Ir2": -0.82, "Ir3": -1.29, "Sb1": 0.46, "Sb2": 0.33}, "mean_basin_volumes_Å3": {"Sr": 17.8, "Ir": 24.3, "Ge": 16.6, "Sb": 20.9}}, "structure": {"cell": {"a": 4.439, "c": 10.755}, "sites": [["Sr", "2g", 0, 0.5, 0.2577], ["Ir", "1a", 0, 0, 0], ["Ir", "1b", 0.5, 0.5, 0], ["Ir", "2g", 0, 0.5, 0.6208], ["Ge", "1c", 0.5, 0.5, 0.5], ["Sb", "1d", 0, 0, 0.5], ["Sb", "2g", 0, 0.5, 0.8635]], "relaxed_in": "r²SCAN", "starting_structure": "a calculated one from the Alexandria database"}, "ground_state": {"method": "r²SCAN", "program": "our DFT code", "energy_above_hull_meV_per_atom": 44, "magnetic_order": "none"}, "run_times": {"this_property": ["Our DFT code, r²SCAN single point with Bader charges (10 atoms, 384 k-points): 40 s on 4 vCPUs (AMD EPYC)."]}}